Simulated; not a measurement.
{"formula": "Sr2Pd21As6", "space_group": "Fm-3m", "property": "electric field gradients and quadrupole couplings", "method": {"name": "r²SCAN", "program": "dft", "known_error": "In our tests on 74 crystals, 83 quadrupole couplings of various elements lay typically 10% from the measured ones, and within 25% four times in five, though small ones can be far off."}, "notes": ["The gradients are for atoms at rest. Vzz is the tensor's principal value of largest size. A coupling is the size of eQVzz/h, for the isotope's tabulated quadrupole moment Q (Stone, IAEA, INDC(NDS)-0833, 2021). A site's number counts its element's sites in the structure's order."], "caution": "Some of these results are doubtful; see the notes after them.", "values": {"sites": {"Sr": {"Vzz_1e21_V_per_m2": 0.0}, "Pd1": {"Vzz_1e21_V_per_m2": 0.0}, "Pd2": {"Vzz_1e21_V_per_m2": null}, "Pd3": {"Vzz_1e21_V_per_m2": null}, "As": {"Vzz_1e21_V_per_m2": 4.66, "asymmetry": 0.0, "Vzz_axis": "along ⟨100⟩", "isotope": "75As", "quadrupole_coupling_size_MHz": 35.0, "highest_NQR_line_MHz": 17.5}}}, "structure": {"cell": {"a": 12.469}, "sites": [["Sr", "8c", 0.25, 0.25, 0.25], ["Pd", "4a", 0, 0, 0], ["Pd", "32f", 0.3867, 0.3867, 0.3867], ["Pd", "48h", 0, 0.1736, 0.1736], ["As", "24e", 0.261, 0, 0]], "relaxed_in": "r²SCAN", "starting_structure": "a guess, made by putting other elements into another crystal's structure, and relaxing or resizing it with learned potentials"}, "ground_state": {"method": "r²SCAN", "program": "dft", "energy_above_hull_meV_per_atom": 0, "magnetic_order": "none"}, "notes_on_the_results": {"notes": ["In 10²¹ V/m², Vzz comes out as +1.92 (asymmetry 0.00) at Pd2 and +5.86 (asymmetry 0.35) at Pd3. That isn't given as a value, since it's what is left of large parts that cancel, on which our codes have disagreed.", "Among the atoms of As, Vzz lies along 3 different directions.", "By Löwdin's projections, As's p orbital along the axis of Vzz holds 1.16 electrons, and the two across it 1.18 each on average. These counts move charge from anions to cations, so they compare only between sites with like neighbours, and to about 0.03 electron. In our tests an imbalance of under 0.2 electron followed the gradient poorly."]}, "run_times": {"this_property": ["r²SCAN single point with electric field gradients (29 atoms, 6×6×6 k-mesh): 16 s on 16 vCPUs (Intel Xeon).", "r²SCAN single point with electric field gradients (29 atoms, 5×5×5 k-mesh): 41 s on 4 vCPUs (Intel Xeon).", "r²SCAN single point (29 atoms, 6×6×6 k-mesh): 27 s on 16 vCPUs (Intel Xeon).", "Together these used 14 vCPU-minutes."]}}